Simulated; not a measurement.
{"property": "hyperfine couplings of a paramagnetic defect, as ESR and ENDOR would see them", "host": "rutile GeO₂", "formula": "GeO2", "defect": "a vacancy of Ge", "symbol": "v_Ge", "charge": -3, "spin_S": "1/2", "method": "Every coupling is calculated by DFT, and not measured, in the plane-wave PAW program VASP 6.6.1 (a patched build), with the tensors as in Szász, Hornos, Marsman and Gali (Phys. Rev. B 88, 075202). Each is under its method's name: the screened hybrid HSE06; DD-PBE0, an unscreened hybrid with a share of 1/ε∞ = 0.249 of exact exchange (with ε∞ from r²SCAN in our DFT code); the meta-GGA r²SCAN; or the GGA PBEsol. With less exact exchange a trapped carrier tends to spread further. The cell has 144 sites, on r²SCAN's lattice from our DFT code, with the Γ point alone, a cutoff of 400 eV and the PAW files Ge_d_GW and O. The starting structure and the spin came from an earlier search over sites, shapes and spins, in r²SCAN and HSE06 in our DFT code. HSE06 relaxed it at that spin, aiming at forces under 0.05 eV/Å. Each method was then made self-consistent at that one structure and spin, from HSE06's orbitals. The contact term includes VASP's perturbative term for the core's polarisation at O, which VASP finds with a GGA's potential in every method. It leaves out the frozen core's polarisation at Ge. The calculation is scalar-relativistic, with no spin–orbit coupling, and so has no g shift and no orbital term. It has no vibrations either. Nuclear spins, moments and abundances are from EasySpin's table, after Stone (IAEA INDC(NDS)-0658 and 0650).", "lab_check": "For nuclei other than transition-metal guests' own, the method passed its check against 73 measured couplings of 45 centres: HSE06's median error in a coupling's size was 7%, with 65 within 30%. DD-PBE0's was 7%, r²SCAN's 10% and PBEsol's 19%. HSE06's median error in 16 measured quadrupole couplings' sizes was 8%, and 58 of 71 centres had the point group of their source's model. Signs weren't checked, and many of the measured values were read from abstracts or from others' tables. Another 8 measured centres have no finished calculation.", "known_error": "In tests in HSE06 on a few centres, the largest coupling of the atom with the most spin changed by up to 7% in a cell twice as large (5 centres, in SiC, AlN, Si₃N₄ and HfO₂), by up to 3% with a higher cutoff and finer grids (9 centres), and by under 1% when relaxed further (10). In the first two of those tests, weaker couplings changed by up to 11% and 6%. All of those were at the Γ point. For five more centres in smaller cells of InGaZnO₄, In₂O₃ and ZnO, three of them at a mean-value point, the higher cutoff and finer grids changed none by over 4%. In narrower gaps the spin reaches further, and the errors are larger: for Se⁺ in Si, in PBEsol, 512 sites on a mesh changed the nearest Si's coupling by about 20%, and a weaker one by over a factor of two. Each PAW file was tested on a few small radicals or free ions, against all-electron X2C in PySCF in the same functional, with the coupling's operator by our own code. Each isotope below has VASP's error in a for the worst test with s-like spin, and for the worst with pure p or d spin, whose a comes from polarisation alone, where there was such a test. Those errors are percentages of the all-electron HSE06 value, and a positive one lies on the side away from zero. With p or d spin, much of r²SCAN's and PBEsol's difference from HSE06 in a is this error in the core's treatment, so b and the atoms' spins compare the functionals more fairly. The field gradients weren't tested in that way. Quadrupole couplings of B, Zn, Ga, Ge and In may be somewhat off. Searching 61 defects again, with three times the random moves, found a lower state at 7 of their 183 stable charges (4%).", "definitions": "Couplings are for H = S·A·I, with the state's whole spin S, and include the sign of the isotope's magnetic moment. The isotropic part a is the contact term. The axial part b is half of the dipolar principal value of largest size, so an axial tensor has a + 2b along its axis and a − b across it. At g = 2, 28.0 MHz splits a line by 1 mT. Vzz is the electric field gradient's principal value of largest size, and η is |Vxx − Vyy|/|Vzz|. In the methods other than HSE06, b and Vzz are from the principal values whose axes lie nearest to HSE06's. An atom's spin is the net spin, in electrons, of all the space that is nearer to it than to any other atom, so a vacancy's is shared among its neighbours. The parts by angular momentum are those within its PAW sphere, which misses much of a diffuse orbital and can take in some of a neighbour's. Places are in Å from the defect's middle. They and the axes are in the Cartesian frame of the primitive cell below. A small v is a vacancy.", "structure_in_HSE06": {"in_words": "A 6-fold site of Ge is empty.", "atoms_as_element_x_y_z_spin": ["O -0.91 0.89 -1.49 0.89", "O 0.91 -0.91 1.52 0.00", "O -0.92 0.92 1.52 0.00", "O 1.40 1.43 -0.01 0.02", "O 0.92 -0.92 -1.53 0.00", "O -1.43 -1.41 -0.01 0.01"]}, "spin_on_all_atoms_by_element": {"HSE06": {"Ge": -0.02, "O": 1.02}, "DD-PBE0": {"Ge": -0.02, "O": 1.02}, "r²SCAN": {"Ge": -0.03, "O": 1.02}, "PBEsol": {"Ge": -0.02, "O": 1.02}}, "isotopes": {"¹⁷O": {"I": "5/2", "γ/2π_MHz/T": -5.774, "Q_barn": -0.0256, "natural_abundance_percent": 0.038, "tests_on_radicals": {"with s-like spin": {"all_electron_a_in_HSE06_MHz": -275, "VASP's_error_percent": {"HSE06": 3, "r²SCAN": 15, "PBEsol": 6}}, "with pure p spin": {"all_electron_a_in_HSE06_MHz": -58.8, "VASP's_error_percent": {"HSE06": 5, "r²SCAN": 69, "PBEsol": 19}}, "VASP's_error_in_b_in_HSE06_percent": 2}}, "⁷³Ge": {"I": "9/2", "γ/2π_MHz/T": -1.49, "Q_barn": -0.19, "natural_abundance_percent": 7.73, "tests_on_radicals": {"with s-like spin": {"all_electron_a_in_HSE06_MHz": -209, "VASP's_error_percent": {"HSE06": -3, "r²SCAN": -4, "PBEsol": 0}}, "with pure p spin": {"all_electron_a_in_HSE06_MHz": -60.2, "VASP's_error_percent": {"HSE06": -12, "r²SCAN": -18, "PBEsol": 1}}, "VASP's_error_in_b_in_HSE06_percent": -1}}}, "about_the_shells": "No symmetry was imposed on the runs. The approximate point group has those of the crystal's operations that keep the nearby atoms within 0.07 Å (0.2 Å in a flexible network, if its bonds match), and the main spins and their couplings within 15%, in HSE06 or on a mesh if one was run. Spins and tensors are averaged over it, since the supercell and its k-point often have less symmetry than the defect. Where they split like nuclei by more than that, the group found is too low. A shell is the nuclei of one element that lie about as far from the defect's middle and whose principal values match within about 5% of the largest, by symmetry or by chance. Its values are their mean, and its place, neighbours and axis are those of one of them. Only the defect's own atoms, those with the most spin and the most strongly coupled are given, and none that lies nearly as close to the defect's image in the next cell. The values are for one frozen structure, whose spin can be gathered on fewer atoms than ESR finds. A real centre that hops or tunnels between like distortions shows their average, and one on another of the host's sites may differ.", "approximate_point_group": "C1", "shells": [{"nucleus": "¹⁷O", "count": 1, "role": "the one with the most spin in HSE06", "place_Å": "-0.91 0.89 -1.49", "neighbours": "2 Ge at 1.91 to 1.92 Å", "spin_on_each_atom": {"HSE06": 0.892, "DD-PBE0": 0.893, "r²SCAN": 0.772, "PBEsol": 0.546}, "spin_in_its_sphere_in_HSE06": {"s": 0.013, "p": 0.715}, "isotropic_a_MHz": {"HSE06": -51.0, "DD-PBE0": -50.9, "r²SCAN": -92.3, "PBEsol": -18.4}, "core's_part_of_a_in_HSE06_MHz": 113, "axial_b_MHz": {"HSE06": -133, "DD-PBE0": -133, "r²SCAN": -117, "PBEsol": -80.1}, "principal_values_in_HSE06_MHz": [-317, 84.2, 80.1], "axis_of_b_in_HSE06": "0.72 0.69 0.05", "quadrupole_coupling_eQVzz/h_MHz": {"HSE06": -13.5, "DD-PBE0": -13.5, "r²SCAN": -10.9, "PBEsol": -5.41}, "η_in_HSE06": 0.87}, {"nucleus": "¹⁷O", "count": 1, "place_Å": "1.40 1.43 -0.01", "from_the_nearest_atom_with_the_most_spin_Å": 2.79, "neighbours": "2 Ge at 1.77 to 1.78 Å", "spin_on_each_atom": {"HSE06": 0.018, "DD-PBE0": 0.018, "r²SCAN": 0.04, "PBEsol": 0.058}, "spin_in_its_sphere_in_HSE06": {"s": 0.001, "p": 0.016}, "isotropic_a_MHz": {"HSE06": -7.82, "DD-PBE0": -7.84, "r²SCAN": -11.5, "PBEsol": -6.08}, "core's_part_of_a_in_HSE06_MHz": 2.57, "axial_b_MHz": {"HSE06": -3.45, "DD-PBE0": -3.42, "r²SCAN": -6.69, "PBEsol": -8.93}, "principal_values_in_HSE06_MHz": [-14.7, -4.42, -4.32], "axis_of_b_in_HSE06": "0.96 0.01 0.29", "quadrupole_coupling_eQVzz/h_MHz": {"HSE06": -6.95, "DD-PBE0": -6.96, "r²SCAN": -6.54, "PBEsol": -6.17}, "η_in_HSE06": 0.9}, {"nucleus": "¹⁷O", "count": 1, "place_Å": "-1.43 -1.41 -0.01", "from_the_nearest_atom_with_the_most_spin_Å": 2.78, "neighbours": "2 Ge at 1.77 Å", "spin_on_each_atom": {"HSE06": 0.015, "DD-PBE0": 0.015, "r²SCAN": 0.034, "PBEsol": 0.054}, "spin_in_its_sphere_in_HSE06": {"s": 0.001, "p": 0.013}, "isotropic_a_MHz": {"HSE06": -6.18, "DD-PBE0": -6.15, "r²SCAN": -9.45, "PBEsol": -5.3}, "core's_part_of_a_in_HSE06_MHz": 2.11, "axial_b_MHz": {"HSE06": -2.9, "DD-PBE0": -2.86, "r²SCAN": -5.82, "PBEsol": -8.42}, "principal_values_in_HSE06_MHz": [-12.0, -3.33, -3.23], "axis_of_b_in_HSE06": "0.00 0.95 -0.30", "quadrupole_coupling_eQVzz/h_MHz": {"HSE06": -7.0, "DD-PBE0": -7.0, "r²SCAN": -6.6, "PBEsol": -6.21}, "η_in_HSE06": 0.88}, {"nucleus": "¹⁷O", "count": 1, "place_Å": "-1.37 -1.33 -2.85", "from_the_nearest_atom_with_the_most_spin_Å": 2.65, "neighbours": "3 Ge at 1.87 to 1.91 Å", "spin_on_each_atom": {"HSE06": 0.018, "DD-PBE0": 0.018, "r²SCAN": 0.024, "PBEsol": 0.027}, "spin_in_its_sphere_in_HSE06": {"s": 0.001, "p": 0.017}, "isotropic_a_MHz": {"HSE06": -4.26, "DD-PBE0": -4.26, "r²SCAN": -3.74, "PBEsol": -0.21}, "core's_part_of_a_in_HSE06_MHz": 2.78, "axial_b_MHz": {"HSE06": -3.85, "DD-PBE0": -3.84, "r²SCAN": -4.75, "PBEsol": -4.85}, "principal_values_in_HSE06_MHz": [-12.0, -0.55, -0.27], "axis_of_b_in_HSE06": "-0.10 0.92 0.38", "quadrupole_coupling_eQVzz/h_MHz": {"HSE06": 7.62, "DD-PBE0": 7.61, "r²SCAN": 7.29, "PBEsol": 7.08}, "η_in_HSE06": 0.14}, {"nucleus": "⁷³Ge", "count": 1, "place_Å": "-2.26 2.26 -1.43", "from_the_nearest_atom_with_the_most_spin_Å": 1.92, "neighbours": "6 O at 1.86 to 1.92 Å", "spin_on_each_atom": {"HSE06": -0.008, "DD-PBE0": -0.008, "r²SCAN": -0.009, "PBEsol": -0.006}, "spin_in_its_sphere_in_HSE06": {"s": -0.004, "p": -0.008, "d": -0.001}, "isotropic_a_MHz": {"HSE06": 10.8, "DD-PBE0": 10.7, "r²SCAN": 10.8, "PBEsol": 10.8}, "axial_b_MHz": {"HSE06": 0.28, "DD-PBE0": 0.27, "r²SCAN": 0.29, "PBEsol": 0.19}, "principal_values_in_HSE06_MHz": [11.4, 10.6, 10.5], "axis_of_b_in_HSE06": "-0.70 0.71 0.11", "quadrupole_coupling_eQVzz/h_MHz": {"HSE06": 13.9, "DD-PBE0": 13.9, "r²SCAN": 11.6, "PBEsol": 9.75}, "η_in_HSE06": 0.4}, {"nucleus": "⁷³Ge", "count": 1, "place_Å": "0.08 -0.08 -2.80", "from_the_nearest_atom_with_the_most_spin_Å": 1.91, "neighbours": "6 O at 1.74 to 1.97 Å", "spin_on_each_atom": {"HSE06": -0.008, "DD-PBE0": -0.008, "r²SCAN": -0.009, "PBEsol": -0.006}, "spin_in_its_sphere_in_HSE06": {"s": -0.004, "p": -0.008, "d": -0.001}, "isotropic_a_MHz": {"HSE06": 10.3, "DD-PBE0": 10.2, "r²SCAN": 10.7, "PBEsol": 11.3}, "axial_b_MHz": {"HSE06": 0.34, "DD-PBE0": 0.34, "r²SCAN": 0.34, "PBEsol": 0.21}, "principal_values_in_HSE06_MHz": [11.0, 10.1, 9.81], "axis_of_b_in_HSE06": "-0.64 0.64 0.42", "quadrupole_coupling_eQVzz/h_MHz": {"HSE06": 36.5, "DD-PBE0": 36.5, "r²SCAN": 32.8, "PBEsol": 29.2}, "η_in_HSE06": 0.19}, {"nucleus": "¹⁷O", "count": 1, "place_Å": "1.33 1.37 -2.85", "from_the_nearest_atom_with_the_most_spin_Å": 2.67, "neighbours": "3 Ge at 1.87 to 1.91 Å", "spin_on_each_atom": {"HSE06": 0.016, "DD-PBE0": 0.016, "r²SCAN": 0.02, "PBEsol": 0.024}, "spin_in_its_sphere_in_HSE06": {"s": 0.001, "p": 0.014}, "isotropic_a_MHz": {"HSE06": -3.41, "DD-PBE0": -3.4, "r²SCAN": -2.88, "PBEsol": 0.12}, "core's_part_of_a_in_HSE06_MHz": 2.39, "axial_b_MHz": {"HSE06": -3.37, "DD-PBE0": -3.36, "r²SCAN": -4.14, "PBEsol": -4.38}, "principal_values_in_HSE06_MHz": [-10.2, -0.17, 0.09], "axis_of_b_in_HSE06": "0.91 -0.10 -0.40", "quadrupole_coupling_eQVzz/h_MHz": {"HSE06": 7.65, "DD-PBE0": 7.64, "r²SCAN": 7.33, "PBEsol": 7.13}, "η_in_HSE06": 0.14}, {"nucleus": "⁷³Ge", "count": 1, "place_Å": "2.16 -2.16 -1.44", "from_the_nearest_atom_with_the_most_spin_Å": 4.33, "neighbours": "6 O at 1.76 to 1.98 Å", "spin_on_each_atom": {"HSE06": -0.001, "DD-PBE0": -0.001, "r²SCAN": -0.001, "PBEsol": -0.001}, "isotropic_a_MHz": {"HSE06": 1.2, "DD-PBE0": 1.19, "r²SCAN": 1.64, "PBEsol": 2.07}, "axial_b_MHz": {"HSE06": 0.01, "DD-PBE0": 0.01, "r²SCAN": 0.01, "PBEsol": 0.01}, "principal_values_in_HSE06_MHz": [1.21, 1.19, 1.18], "quadrupole_coupling_eQVzz/h_MHz": {"HSE06": 24.3, "DD-PBE0": 24.3, "r²SCAN": 23.5, "PBEsol": 23.2}, "η_in_HSE06": 0.63}], "agreement_between_methods": {"about": "Each is against HSE06. The overlap is 1 − Σ|s − s′|/Σ(|s| + |s′|) over all atoms, and is 1 where their spins are the same. The counts and the mean are over the shells above that have a principal value of 5 MHz or more in HSE06, and the mean is of the changes' sizes, in the principal value whose axis lies nearest to that of HSE06's largest. DD-PBE0 has nearly HSE06's share of exact exchange in this host, so their agreement is little test.", "DD-PBE0": {"overlap_of_the_atoms'_spins": 1.0, "shells_with_the_same_sign_of_a": "7 of 7", "same_strongest_shell": true, "mean_change_in_the_largest_principal_value_percent": 1}, "r²SCAN": {"overlap_of_the_atoms'_spins": 0.88, "shells_with_the_same_sign_of_a": "7 of 7", "same_strongest_shell": true, "mean_change_in_the_largest_principal_value_percent": 24}, "PBEsol": {"overlap_of_the_atoms'_spins": 0.66, "shells_with_the_same_sign_of_a": "6 of 7", "same_strongest_shell": true, "mean_change_in_the_largest_principal_value_percent": 33}}, "host_crystal": {"space_group": "P4_2/mnm", "primitive_cell_Å": ["0.0000 0.0000 2.8701", "4.4116 0.0000 0.0000", "0.0000 4.4116 0.0000"], "supercell_matrix": [[3, 0, 2], [-3, 2, 0], [-3, 0, 2]], "nearest_image_Å": 12.3}, "run_times": ["a rough start in PBEsol or PBEsol+U, an HSE06 relaxation, and the couplings in HSE06 and then in the three other methods, in VASP (143 atoms): 6,091 s on 16 vCPUs (Intel Xeon)."]}